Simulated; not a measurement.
{"formula": "Mn4In4Se5S5", "space_group": "Cm", "property": "orbital make-up of the electronic states", "method": {"name": "r²SCAN+rVV10, with Löwdin's projections of the states", "program": "our DFT code", "known_error": "In our tests on 61 crystals, our DFT code and VASP agreed within 0.05 eV on a centre and 1 point on a share nine times in ten, but another choice of orbitals often changes a share by 10 to 60% of itself, and typically moves a centre by 0.1 eV, or by 0.3 for an early metal's d and 0.7 for a metal's p."}, "notes": ["Our DFT code projects the states on free atoms' orbitals, made orthogonal by Löwdin's method, and our own script averages over energy, so counts and shares are approximate.", "A shell's centre is the mean energy of the middle 80% of its filled states, over all its element's atoms, and its marks are the means around their 10% and 90% points. Its count includes its share of the bonds, so a formally empty shell has one too.", "The shares of the highest filled and the lowest empty state are means over any states that are degenerate with them. Those within 0.3 eV can differ, since a flatter band nearby can outweigh that state.", "The rest of the states lies in shells that aren't named, such as most elements' outer s, or in no orbital, as between the atoms. Most metals' empty p shells aren't projected on, so their neighbours' counts and shares take in part of that weight.", "These states are calculated without spin–orbit coupling, which would split In 5p and Se 4p.", "The remaining notes are on the crystal's structure and ground state.", "Without a U, the gap in r²SCAN+rVV10 of a compound with moments on an open d shell can be several times too narrow.", "r²SCAN+rVV10 can choose the wrong magnetic order, or give one to a crystal that really has none."], "values": {"filled_shells": {"Mn 3d": {"electrons_per_atom": 5.3, "centre_eV": -3.0, "lower_mark_eV": -4.4, "upper_mark_eV": -1.1}, "In 5s": {"electrons_per_atom": 1.0, "centre_eV": -7.25, "lower_mark_eV": -13.8, "upper_mark_eV": -4.6}, "In 5p": {"electrons_per_atom": 1.6, "centre_eV": null, "lower_mark_eV": null, "upper_mark_eV": -2.6}, "Se 4p": {"electrons_per_atom": 4.6, "centre_eV": -3.49, "lower_mark_eV": -6.2, "upper_mark_eV": -1.8}, "S 3p": {"electrons_per_atom": 5.0, "centre_eV": -3.26, "lower_mark_eV": -5.4, "upper_mark_eV": -1.0}}, "shares_within_0.3_eV_of_the_valence_band_top_percent": {"Se 4p": 43, "Mn 3d": 27, "S 3p": 26, "In 5p": 1, "the rest": 2}, "shares_within_0.3_eV_of_the_conduction_band_bottom_percent": {"In 5s": 41, "Se 4p": 20, "S 3p": 8, "In 5p": 6, "Mn 3d": 2, "the rest": 23}, "shares_of_the_highest_filled_state_percent": {"Se 4p": 52, "Mn 3d": 26, "S 3p": 19, "In 5p": 1, "the rest": 2}, "shares_of_the_lowest_empty_state_percent": {"In 5s": 45, "Se 4p": 17, "S 3p": 6, "In 5p": 5, "Mn 3d": 1, "the rest": 27}}, "structure": {"cell": {"a": 32.745, "b": 3.914, "c": 6.778, "beta": 101.95}, "sites": [["Mn", "2a", 0, 0, 0], ["Mn", "2a", 0.0892, 0, 0.7508], ["Mn", "2a", 0.4994, 0, 0.5045], ["Mn", "2a", 0.5883, 0, 0.2667], ["In", "2a", 0.2081, 0, 0.2109], ["In", "2a", 0.387, 0, 0.0559], ["In", "2a", 0.7037, 0, 0.704], ["In", "2a", 0.8859, 0, 0.5551], ["Se", "2a", 0.1304, 0, 0.1333], ["Se", "2a", 0.2455, 0, 0.9079], ["Se", "2a", 0.3457, 0, 0.3467], ["Se", "2a", 0.7476, 0, 0.4221], ["Se", "2a", 0.8461, 0, 0.85], ["S", "2a", 0.0444, 0, 0.381], ["S", "2a", 0.4614, 0, 0.1307], ["S", "2a", 0.5445, 0, 0.8784], ["S", "2a", 0.6291, 0, 0.6322], ["S", "2a", 0.9605, 0, 0.6296]], "relaxed_in": "r²SCAN+rVV10", "starting_structure": "a calculated one from the Materials Project"}, "ground_state": {"method": "r²SCAN+rVV10", "program": "our DFT code", "energy_above_hull_meV_per_atom": 46, "magnetic_order": "ferrimagnetic"}, "notes_on_the_results": {"notes": ["Part of In 5p lies far down, among the s bands, which pull its lower mark down to −13.9 eV, and can pull its centre too, which comes out at −6.46 eV, so neither is given as a value.", "Energies are from the valence-band top, and states are counted down to −12 eV, or −17 for In 5s, In 5p, Se 4p and S 3p. A shell may have gaps between its marks, so its centre is a mean and needn't be a level. Weight in a distant band can pull a mark far out, and the centre too.", "The remaining notes are on the crystal's structure and ground state.", "Its opposed Mn moments are equal, as in an antiferromagnet, and it counts as ferrimagnetic only because no symmetry relates their sites."]}, "run_times": {"this_property": ["Our DFT code, r²SCAN+rVV10 single point with density of states (18 atoms, 320 k-points, 1,764-point k-mesh for the density of states, spin-polarised): 12 min on 16 vCPUs (AMD EPYC)."]}}